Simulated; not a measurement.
{"formula": "C7H11N3O4", "space_group": "P2_1", "property": "orbital make-up of the electronic states", "method": {"name": "r²SCAN+rVV10, with Löwdin's projections of the states", "program": "our DFT code", "known_error": "In our tests on 61 crystals, our DFT code and VASP agreed within 0.05 eV on a centre and 1 point on a share nine times in ten, but another choice of orbitals often changes a share by 10 to 60% of itself, and typically moves a centre by 0.1 eV, or by 0.3 for an early metal's d and 0.7 for a metal's p."}, "notes": ["Our DFT code projects the states on free atoms' orbitals, made orthogonal by Löwdin's method, and our own script averages over energy, so counts and shares are approximate.", "A shell's centre is the mean energy of the middle 80% of its filled states, over all its element's atoms, and its marks are the means around their 10% and 90% points. Its count includes its share of the bonds, so a formally empty shell has one too.", "Energies are from the valence-band top, and states are counted down to −12 eV. A shell may have gaps between its marks, so its centre is a mean and needn't be a level. Weight in a distant band can pull a mark far out, and the centre too.", "The shares of the highest filled and the lowest empty state are means over any states that are degenerate with them. Those within 0.3 eV can differ, since a flatter band nearby can outweigh that state.", "The rest of the states lies in shells that aren't named, such as most elements' outer s, or in no orbital, as between the atoms.", "The remaining notes are on the crystal's structure and ground state.", "In a crystal of molecules, the gap in r²SCAN+rVV10 was typically 35 to 45% narrower than by G₀W₀ in our tests."], "caution": "Some of these results are doubtful; see the notes after them.", "structure": {"cell": {"a": 4.472, "b": 9.732, "c": 10.308, "beta": 91.51}, "sites": [["C", "2a", 0.0619, 0, 0.2742], ["C", "2a", 0.0184, 0.6398, 0.7806], ["C", "2a", 0.1249, 0.6633, 0.0958], ["C", "2a", 0.2138, 0.6288, 0.902], ["C", "2a", 0.2474, 0.7574, 0.9879], ["C", "2a", 0.354, 0.6163, 0.1958], ["C", "2a", 0.4206, 0.172, 0.6015], ["H", "2a", 0.074, 0.2022, 0.8575], ["H", "2a", 0.1777, 0.9406, 0.2012], ["H", "2a", 0.184, 0.1971, 0.1957], ["H", "2a", 0.0861, 0.8373, 0.9614], ["H", "2a", 0.2095, 0.0092, 0.3597], ["H", "2a", 0.1393, 0.4443, 0.6988], ["H", "2a", 0.1939, 0.1673, 0.6373], ["H", "2a", 0.4476, 0.3924, 0.045], ["H", "2a", 0.4269, 0.5782, 0.8824], ["H", "2a", 0.4423, 0.2547, 0.5317], ["H", "2a", 0.4805, 0.074, 0.5586], ["O", "2a", 0.0569, 0.5569, 1.0036], ["O", "2a", 0.3694, 0.7043, 0.2944], ["O", "2a", 0.4681, 0.3123, 0.9888], ["O", "2a", 0.4949, 0.013, 0.8122], ["N", "2a", 0.0393, 0.4173, 0.4046], ["N", "2a", 0.0637, 0.8221, 0.6421], ["N", "2a", 0.193, 0.7209, 0.6855]], "relaxed_in": "r²SCAN+rVV10", "starting_structure": "a measured one from the Crystallography Open Database"}, "values": {"filled_shells": {"C 2p": {"electrons_per_atom": 2.6, "centre_eV": -5.06, "lower_mark_eV": -8.8, "upper_mark_eV": -1.8}, "H 1s": {"electrons_per_atom": 0.7, "centre_eV": -5.13, "lower_mark_eV": -10.1, "upper_mark_eV": -1.8}, "O 2p": {"electrons_per_atom": 4.5, "centre_eV": -3.63, "lower_mark_eV": -7.7, "upper_mark_eV": -0.6}, "N 2p": {"electrons_per_atom": 3.1, "centre_eV": -4.68, "lower_mark_eV": -8.1, "upper_mark_eV": -0.3}}, "shares_within_0.3_eV_of_the_valence_band_top_percent": {"O 2p": 37, "N 2p": 35, "C 2p": 20, "H 1s": 5, "the rest": 3}, "shares_within_0.3_eV_of_the_conduction_band_bottom_percent": {"N 2p": 79, "C 2p": 7, "H 1s": 2, "O 2p": 1, "the rest": 10}, "shares_of_the_highest_filled_state_percent": {"O 2p": 56, "C 2p": 19, "H 1s": 12, "N 2p": 9, "the rest": 4}, "shares_of_the_lowest_empty_state_percent": {"N 2p": 79, "C 2p": 7, "H 1s": 3, "O 2p": 1, "the rest": 10}}, "ground_state": {"method": "r²SCAN+rVV10", "program": "our DFT code", "energy_above_hull_meV_per_atom": 355, "magnetic_order": "none"}, "notes_on_the_results": {"notes": ["What a shell has below the lowest energy that is counted, as in the 2s bands of N, O and F, is left out, so its count can be short. That limit may run through a band here, so the marks and centres of H 1s may depend on it.", "The remaining notes are on the crystal's structure and ground state.", "Its volume ends 8% smaller than in the measured structure from which it began. The calculation leaves out thermal and zero-point expansion."]}, "run_times": {"this_property": ["Our DFT code, r²SCAN+rVV10 single point with density of states (50 atoms, 54 k-points, 468-point k-mesh for the density of states): 2.2 min on 16 vCPUs (AMD EPYC)."]}}